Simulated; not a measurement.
{"formula": "Y2CoGeO6", "space_group": "P2_1/c", "property": "relaxed structure and formation energy", "method": {"name": "r²SCAN+U (U = 2.3 eV on Co)", "program": "dft", "known_error": "On oxides and halides with a U in our tests, it missed measured formation enthalpies by 0.03 eV per atom and volumes by 1% on average. Its competing phases and elements may have used any of our builds. Put on one zero, their energies agreed within 0.13 meV per atom in nine of ten, but about one magnetic run in fifty ended in another state."}, "notes": ["A learned potential took the relaxation's first steps, and DFT finished it. No distortion of lower symmetry was looked for, except any that an order of spins or orbitals brings, so the crystal may be unstable against one.", "The hull is built from a list of measured and predicted phases of these elements, in the same method. Most of those were relaxed by a learned potential and then loosely by DFT, which in a few left the potential's cell as it was.", "The energies of the metals with a U, and of O₂, F₂ and Cl₂, each have a shift that is fitted to measured formation enthalpies.", "A label such as O1 counts that element's sites, in the structure's order.", "Our list of phases has no other structure of this formula, so none was compared.", "Its gap is called direct or indirect in the zone of the magnetic cell, which is twice as large as the crystal's primitive cell and folds its bands.", "In our tests on oxides, the gap in r²SCAN with a U missed measured ones by 0.5 eV on average, and was about as often too wide as too narrow.", "r²SCAN+U can choose the wrong magnetic order, or give one to a crystal that really has none."], "caution": "Some of these results are doubtful; see the notes after them.", "values": {"formation_energy_eV_per_atom": -2.863, "energy_above_hull_meV_per_atom": 0, "band_gap_eV": 3.3, "gap_is_direct": false, "least_direct_gap_eV": 3.31, "density_g_per_cm3": 6.08, "volume_Å3_per_atom": 11.08, "magnetic_order": "antiferromagnetic", "kind_of_order_is_decided_in_this_method": true, "net_moment_μB_per_formula_unit": 0.0, "dimensions_of_bonding": 3, "is_polar": false, "nearest_neighbours_Å": {"Ge–O": 1.89, "Co–O": 2.07, "Y–O": 2.24}, "neighbours": {"Y": "8 O at 2.24 to 2.69 Å [1 more O at 3.17 Å]", "Co": "6 O (2 at 2.07, 2 at 2.11 and 2 at 2.12 Å) [CoO₆ octahedron, angles 86 to 94°]", "Ge": "6 O (4 at 1.89 and 2 at 1.92 Å) [GeO₆ octahedron]", "O1": "1 Ge at 1.89 Å, 1 Co at 2.12 Å and 3 Y (1 at 2.28, 1 at 2.49 and 1 at 2.63 Å)", "O2": "1 Ge at 1.92 Å, 1 Co at 2.11 Å and 3 Y (1 at 2.28, 1 at 2.47 and 1 at 2.69 Å)", "O3": "1 Ge at 1.89 Å, 1 Co at 2.07 Å and 2 Y at 2.24 and 2.29 Å"}, "shortest_distances_of_other_pairs_Å": {"Y–Co": 3.05, "Y–Ge": 3.06, "Y–Y": 3.7, "Co–Ge": 3.76}, "lowest_mixture_of_other_formulas": [{"formula": "Y2GeO5", "space_group": "C2/c", "share_of_atoms": 0.8, "formation_energy_eV_per_atom": -3.268, "structure_is_from": "the Materials Project"}, {"formula": "CoO", "space_group": "P6_3mc", "share_of_atoms": 0.2, "formation_energy_eV_per_atom": -1.233, "structure_is_from": "the Materials Project"}], "energy_above_that_mixture_meV_per_atom": -2}, "structure": {"cell": {"a": 5.263, "b": 5.591, "c": 9.149, "beta": 124.62}, "sites": [["Y", "4e", 0.2293, 0.0707, 0.7493], ["Co", "2a", 0, 0, 0], ["Ge", "2d", 0.5, 0, 0.5], ["O", "4e", 0.1544, 0.1821, 0.4481], ["O", "4e", 0.2627, 0.7108, 0.4397], ["O", "4e", 0.3731, 0.0396, 0.2621]], "relaxed_in": "r²SCAN+U (U = 2.3 eV on Co)", "before_relaxation": {"source": "a calculated one from the Alexandria database", "space_group": "P2_1/c", "cell": {"a": 5.315, "b": 5.651, "c": 9.235, "beta": 124.58}, "sites": [["Y", "4e", 0.2287, 0.0714, 0.7494], ["Co", "2a", 0, 0, 0], ["Ge", "2d", 0.5, 0, 0.5], ["O", "4e", 0.1525, 0.1824, 0.4472], ["O", "4e", 0.2613, 0.7095, 0.4392], ["O", "4e", 0.3738, 0.0403, 0.261]]}}, "notes_on_the_results": {"notes": ["Through its 8 O, Y shares faces with 1 Co and 1 Ge, edges with 4 Y, 2 Co and 2 Ge, and corners with 6 Y, 1 Co and 1 Ge. Through its 6 O, Co shares faces with 2 Y, edges with 4 Y, and corners with 2 Y and 6 Ge. Through its 6 O, Ge shares faces with 2 Y, edges with 4 Y, and corners with 2 Y and 6 Co.", "The formation energy is relative to hcp Y (ferromagnetic in r²SCAN, unlike the real metal; the moments lower that metal by about 40 meV per Y atom), Co's fitted energy, diamond Ge and O₂'s fitted energy.", "The CoO in the mixture lies 4 meV per atom below its usual form, which is in space group Fm-3m (COD 1533087).", "Occupations of the d shells' natural orbitals, out of 1 for each spin, with U = 2.3 eV on Co: Co, majority 1.00 × 2, 0.99 × 3 and minority 0.99, 0.98, 0.13, 0.12, 0.04.", "The electrons with a U may settle in several states, and this is the lowest that a search found in this cell."]}, "run_times": {"relaxation_and_ground_state": ["The learned potential PET-OMat, first guess at the structure, which DFT may not use (20 atoms): 12 s on 4 vCPUs (AMD EPYC).", "r²SCAN+U single point, 7 runs (20 atoms, 48 k-points): from 9 s (light settings) to 30 s (spin-polarised) on 4 vCPUs (AMD EPYC), summing to 2.2 min.", "r²SCAN+U single point, 12 runs (spin-polarised): from 12 s (20 atoms, 48 k-points, light settings) to 92 s (40 atoms, 96 k-points) on 16 vCPUs (AMD EPYC), summing to 4.9 min.", "r²SCAN+U search for the lowest filling of the orbitals (20 atoms, 12 k-points, spin-polarised, light settings): 6.2 min on 4 vCPUs (AMD EPYC).", "r²SCAN+U search for the lowest filling of the orbitals (40 atoms, 8 k-points, spin-polarised, light settings): 17 s on 16 vCPUs (AMD EPYC).", "r²SCAN+U relaxation (20 atoms, 48 k-points, spin-polarised, 6 steps): 18 s on 16 vCPUs (AMD EPYC).", "r²SCAN+U single point with band energies, 2 runs (40 atoms, 96 k-points, spin-polarised): 68 s (bands at 14 k-points) and 99 s (bands at 68 k-points) on 16 vCPUs (AMD EPYC).", "Together these used 2.8 vCPU-hours."]}}